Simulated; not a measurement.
{"formula": "OsCl2F3", "space_group": "P-1", "property": "magnetic ground state among collinear orders", "method": {"name": "r²SCAN+rVV10", "program": "dft", "known_error": "On insulators without a U in our tests, it told rightly whether a magnet has a net moment or is an antiferromagnet in 124 of 135, missed measured ordered moments by 0.4 μB on average, and gave an order to 9 of 22 that really have none. Its competing phases and elements may have used any of our builds. Put on one zero, their energies agreed within 0.13 meV per atom in nine of ten, but about one magnetic run in fifty ended in another state."}, "notes": ["The moments are spins alone, and a site's is that within a sphere whose radius is about 0.4 of its atom's shortest bond. That holds only a third to three quarters of a 4d or 5d ion's spin.", "A label such as Cl1 counts that element's sites, in the structure's order.", "The values with spin–orbit coupling rest on a further run, with no atom moved and the spins started along c. All the others leave it out.", "Without a U, the gap in r²SCAN+rVV10 of a compound with moments on an open d shell can be several times too narrow.", "With spin–orbit coupling a gap in r²SCAN+rVV10 is usually too narrow, so it needn't be nearer the real one than the gap without.", "The magnetic orders were compared without spin–orbit coupling, which is strong on Os, and can change which is lowest."], "caution": "Some of these results are doubtful; see the notes after them.", "structure": {"cell": {"a": 5.795, "b": 6.294, "c": 6.804, "alpha": 71.62, "beta": 74.6, "gamma": 84.64}, "sites": [["Os", "2i", 0.122, 0.2007, 0.2834], ["Cl", "2i", 0.2896, 0.5157, 0.2366], ["Cl", "2i", 0.4646, 0.0063, 0.2506], ["F", "2i", 0.0629, 0.1021, 0.6063], ["F", "2i", 0.1235, 0.2459, 0.001], ["F", "2i", 0.1885, 0.6729, 0.6724]], "relaxed_in": "r²SCAN+rVV10", "starting_structure": "a calculated one from the Alexandria database"}, "values": {"magnetic_order": "antiferromagnetic", "kind_of_order_is_decided_in_this_method": true, "net_moment_μB_per_formula_unit": 0.0, "site_moments_μB": {"Os": [1.18, -1.18], "Cl1": [0.17, -0.17], "Cl2": [0.17, -0.17], "F2": [0.15, -0.15], "F3": [0.15, -0.15]}, "with_spin_orbit": {"sizes_of_spin_moments_μB": {"Os": 1.14, "Cl": 0.17, "F": {"from": 0.01, "to": 0.15}}}, "without_it_on_the_same_k_points": {"sizes_of_spin_moments_μB": {"Os": 1.18, "Cl": 0.17, "F": {"from": 0.01, "to": 0.15}}}, "list_of_orders": [{"order": "the ground state's order (spins opposed in all of the Os–Os pairs at 3.29 Å, all at 4.88 Å and all at 5.35 Å)", "energy_meV_per_magnetic_atom": -27}, {"order": "spins opposed in all of the Os–Os pairs at 3.29 Å, all at 4.88 Å and none at 5.35 Å", "energy_meV_per_magnetic_atom": -17.3}, {"order": "spins opposed in none of the Os–Os pairs at 3.29 Å, none at 4.88 Å and all at 5.35 Å", "energy_meV_per_magnetic_atom": -11.2}, {"order": "spins opposed in none of the Os–Os pairs at 3.29 Å, all at 4.88 Å and all at 5.35 Å", "energy_meV_per_magnetic_atom": -9.2}, {"order": "parallel spins", "energy_meV_per_magnetic_atom": 0}]}, "ground_state": {"method": "r²SCAN+rVV10", "program": "dft", "energy_above_hull_meV_per_atom": 25}, "notes_on_the_results": {"notes": ["By their coarse meshes of k-points, the list's energies can be several meV off.", "Some of its opposed spins lie within one molecule or ion, so they may only be paired there, with no long-range order.", "Spins are opposed in all of the Os–Os pairs at 3.29 Å. The spins form alternating (001) layers, 2.7 to 3.5 Å apart.", "This is the lowest state found from 23 collinear starts. The list's distances and energies, per Os, are from rougher runs with fewer k-points, on one structure close to the final one. With the two compared states relaxed and with the full k-points, this state lies 23 meV per Os below parallel spins. The list leaves out further states, from −6.1 up."]}}